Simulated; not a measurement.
{"formula": "YMn4S8", "space_group": "R-3m", "property": "magnetic ground state among collinear orders", "method": {"name": "r²SCAN", "program": "dft", "known_error": "On metals of V to Ni other than oxides and halides in our tests, it told rightly whether a magnet has a net moment or is an antiferromagnet in 82 of 96, made strong magnets' net moments 14% too large on average, and gave moments to 13 of 22 that have no magnetic order. Its competing phases and elements may have used any of our builds. Put on one zero, their energies agreed within 0.13 meV per atom in nine of ten, but about one magnetic run in fifty ended in another state."}, "notes": ["The moments are spins alone, and a site's is that within a sphere whose radius is about 0.4 of its atom's shortest bond.", "A label such as Mn1 counts that element's sites, in the structure's order.", "The polarisation is averaged over about 0.1 eV.", "Moments that are too large can reverse the polarisation's sign, as they do in iron.", "In our tests r²SCAN made most magnetic metals' net moments too large, a few by over half. A weak moment can be several times too large, and even a large one may not be real.", "Without a U, r²SCAN can turn an insulating sulfide or selenide with moments into a metal, as r²SCAN did GaV₄S₈ in our tests, though most such metals had no gap in HSE06 either."], "caution": "Some of these results are doubtful; see the notes after them.", "structure": {"cell": {"a": 7.036, "c": 19.077}, "sites": [["Y", "3a", 0, 0, 0], ["Mn", "3b", 0, 0, 0.5], ["Mn", "9d", 0.5, 0, 0.5], ["S", "6c", 0, 0, 0.234], ["S", "18h", 0.1623, 0.8377, 0.0964]], "relaxed_in": "r²SCAN", "starting_structure": "a calculated one from the Alexandria database"}, "values": {"magnetic_order": "ferrimagnetic", "kind_of_order_is_decided_in_this_method": false, "net_moment_μB_per_formula_unit": 5.05, "magnetisation_T": 0.22, "site_moments_μB": {"Mn1": -4.18, "Mn2": 3.35, "S1": -0.13, "S2": -0.11}, "spin_polarisation_at_fermi_level_percent": 89, "list_of_orders": [{"order": "the ground state's order (spins opposed in all of the Mn1–Mn2 pairs at 3.53 Å, all at 6.11 Å and all at 6.71 Å)", "energy_meV_per_magnetic_atom": -14.8}, {"order": "spins opposed in all of the Mn1–Mn2 pairs at 3.53 Å, all at 6.11 Å and none at 6.71 Å", "energy_meV_per_magnetic_atom": -3.2}, {"order": "spins opposed in 2/3 of the Mn1–Mn2 pairs at 3.53 Å, 2/3 at 6.11 Å and 2/3 at 6.71 Å", "energy_meV_per_magnetic_atom": -1.5}, {"order": "parallel spins", "energy_meV_per_magnetic_atom": 0}]}, "ground_state": {"method": "r²SCAN", "program": "dft", "energy_above_hull_meV_per_atom": 66}, "notes_on_the_results": {"notes": ["By their coarse meshes of k-points, the list's energies can be several meV off.", "The magnetic order is undecided, since the lowest states are too close to rank with confidence. One of them has a net moment of 2.5 μB per formula unit, and the values are for another. Spins are opposed in all of the Mn1–Mn2 pairs at 3.52 Å and in none of the Mn2–Mn2 pairs at 3.52 Å.", "This is the lowest state found from eight collinear starts. The list's distances and energies, per Mn, are from rougher runs with fewer k-points, on the structure relaxed from parallel spins. With the two compared states relaxed and with the full k-points, this state lies 16.1 meV per Mn below parallel spins. The list leaves out further states, from +4.9 up.", "The Mn ions lie on a symmetry axis and, by a rough count from the net moment, may have their d level partly filled, and no run started from a Jahn–Teller distortion that alternates from ion to ion. So r²SCAN could have missed a gap that needs such a distortion, or an order of the orbitals or charges.", "It isn't a half-metal: the minority spin has a gap of 0.25 eV, but the Fermi level lies 0.08 eV below it."]}}